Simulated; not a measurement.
{"material": "ZrO2, as a (011) film at +2% biaxial strain", "wanted": "its permittivity, stiffness and piezoelectric constants", "series": ["ZrO2, in a cell of 32 formula units, as a film at +2% strain: the film's plane changes", "Fluorite oxides, in a cell of 32 formula units, as a (011) film at +2% strain: the host changes", "ZrO2, in a cell of 32 formula units, as a (011) film: the strain changes"], "method": "Plane-wave PAW DFT in our DFT code, at 0 K, in a neutral periodic cell of 32 formula units, Zr32O64, with a smooth cutoff centred at 570 eV (510 in HSE06). Structures were searched with the learned potential PET-MAD, and relaxed on the forces of r²SCAN+rVV10. The film is a bulk cell with no surfaces, whose plane is held at this strain from the same composition's stress-free polar phase (positive is tensile). It can stretch and shear out of that plane. The other phases are clamped to that plane, each in the lowest of the orientations that fit it best. One that wasn't found may last in an orientation that fits less well. Values in r²SCAN, PBEsol and LDA are each relaxed again in that functional, on its own lattice. Gaps are between the last filled and the first empty level on four k-points that include Γ, after a search for lower electronic states, and HSE06's are on the r²SCAN+rVV10 structures. Optical permittivities and Born charges are by perturbation theory, on k-points that our DFT code refines. The ions' harmonic response, the stiffness and the Berry phases are by finite differences on the k-point (¼, ¼, ¼).", "definitions": "Permittivities are relative and at fixed strain, stiffnesses are at fixed field, and piezoelectric constants are the proper ones. All are those of one domain, with no part from moving walls, hopping defects or a change of phase. Axes 1, 2 and 3 are x, y and z, which lie along or near each cell's a, b and c. In the polar phase a is the long axis, and c points along the polarisation as counted from the fluorite structure. The tetragonal phase has a cell like the fluorite's, and its fourfold axis is that of its largest shift, which is usually a. d33f is along the normal of the film, with the plane across it clamped. A mean is a third of the trace. Stiffnesses are the slopes of the stress in the strained state, and C13 is that of σ3. The effective polar frequency is that at which one vibration with all the Born charges' strength would give the ions' part of the permittivity. The shifts are means along axis 3, for a field or a strain along it, and linearity is tested only there. Coordinations are Hoppe's effective ones.", "known_errors": ["Mean errors of r²SCAN+rVV10 against measurements at room temperature, with marks that were set beforehand: monoclinic and polar fluorites' static permittivity, 17% on 4 values (mark 25%); bulk yttria-stabilised zirconia's static permittivity, 21% on 4 values (mark 20%) and 44% on 1 change with doping, which misses; doped tetragonal and cubic films' static permittivity, 41% on 6 values (mark 25%), which misses; yttria-stabilised zirconia's optical permittivity, 9% on 1 value (mark 10%).", "For HfO2 and its alloys alone, the sizes were off by these amounts: static permittivity −31 to +145% (8 values).", "For ZrO2 and its alloys alone, the sizes were off by these amounts: static permittivity −11 to +27% (6 values); optical permittivity +9% (1 value).", "Laboratories differ by up to about half on these permittivities. Stiffnesses, piezoelectric constants, strained films and uncompensated vacancies weren't checked against measurements.", "Against denser k-meshes, in one or two doped cells, the semilocal permittivities, stiffnesses and e33 moved by 0.2% at most, and the shears' e by under 2%, but the one k-point splits tetragonal HfO2's two equal principal values by up to 6%.", "In 16 polar cells VASP, along our DFT code's patterns of shifts, differed on average by 2.9% in the ions' part of ε33, 3.7% in e33 and 0.6% in C33.", "In 3 doped hafnias, the standard deviation between two or three quasi-random arrangements was 0 to 2% in the monoclinic phase's mean static permittivity, 1 to 5% in the polar one's, 18 to 39% in the tetragonal one's and 7 to 43% in e33.", "In 5 doped zirconias, the standard deviation between two or three quasi-random arrangements was 0 to 1% in the monoclinic phase's mean static permittivity, 1 to 10% in the polar one's, 2 to 7% in the tetragonal one's and 3 to 32% in e33."], "doubts": ["Some of these results are doubtful; see the notes after them."], "phases": {"polar orthorhombic (Pca2₁)": {"mean_static_permittivity": {"r²SCAN+rVV10": 27.4, "r²SCAN": 28.4, "PBEsol": 28.8, "LDA": 26.6}, "static_permittivity_normal_to_the_film": {"r²SCAN+rVV10": 28.8, "r²SCAN": 30.0, "PBEsol": 30.2, "LDA": 27.9}, "static_permittivity_11_22_33": {"r²SCAN+rVV10": [22.6, 29.1, 30.3], "r²SCAN": [22.8, 30.7, 31.6], "PBEsol": [24.1, 31.2, 31.1], "LDA": [22.9, 28.5, 28.4]}, "mean_optical_permittivity": {"r²SCAN+rVV10": 5.05, "r²SCAN": 5.02, "PBEsol": 5.51, "LDA": 5.5}, "e33_C_per_m2": {"r²SCAN+rVV10": -1.86, "r²SCAN": -1.8, "PBEsol": -1.75, "LDA": -1.84}, "e31_C_per_m2": {"r²SCAN+rVV10": -2.9, "r²SCAN": -3.4, "PBEsol": -2.73, "LDA": -2.03}, "e32_C_per_m2": {"r²SCAN+rVV10": -2.34, "r²SCAN": -2.38, "PBEsol": -2.21, "LDA": -2.02}, "e15_C_per_m2": {"r²SCAN+rVV10": -0.52, "r²SCAN": -0.61, "PBEsol": -0.52, "LDA": -0.38}, "e24_C_per_m2": {"r²SCAN+rVV10": 0.66, "r²SCAN": 0.65, "PBEsol": 0.71, "LDA": 0.71}, "d33f_pm_per_V": {"r²SCAN+rVV10": -3.32, "r²SCAN": -3.21, "PBEsol": -3.18, "LDA": -2.95}, "C11_C22_C33_GPa": {"r²SCAN+rVV10": [276, 354, 356], "r²SCAN": [234, 352, 357], "PBEsol": [274, 343, 344], "LDA": [331, 361, 357]}, "C23_C13_C12_GPa": {"r²SCAN+rVV10": [109, 69, 98], "r²SCAN": [108, 55, 82], "PBEsol": [108, 74, 100], "LDA": [116, 97, 127]}, "C44_C55_C66_GPa": {"r²SCAN+rVV10": [84, 71, 111], "r²SCAN": [82, 61, 103], "PBEsol": [79, 67, 106], "LDA": [84, 80, 118]}, "gap_eV": {"r²SCAN+rVV10": 4.35, "r²SCAN": 4.39, "PBEsol": 3.82, "LDA": 3.82, "HSE06": 5.47}, "lattice_constants_A": {"r²SCAN+rVV10": [5.376, 5.066, 5.102], "r²SCAN": [5.392, 5.079, 5.117], "PBEsol": [5.362, 5.054, 5.087], "LDA": [5.318, 5.018, 5.046]}, "what_explains_them_in_r²SCAN+rVV10": {"angles_deg": [92.0, 90.0, 90.0], "volume_per_cation_site_A3": 34.72, "density_g_per_cm3": 5.894, "by_element": {"Zr": {"coordination": 6.6, "bond_A": 2.154, "bader_charge_e": 2.69, "mean_born_charge_e": 5.37, "shift_against_O_pm_per_MV_per_cm": 1.05, "shift_against_O_pm_per_percent_of_strain": -1.31}, "O": {"coordination": 3.3, "bond_A": 2.154, "bader_charge_e": -1.35, "mean_born_charge_e": -2.68}}, "mean_stress_in_the_plane_GPa": 6.5, "anions'_mean_polar_shift_A": 0.267, "effective_polar_frequency_per_cm": 287, "ions'_part_of_the_permittivity_33": {"linear": 25.3, "between fields of ±1 MV/cm": 25.3}, "with_the_ions_clamped": {"e33_C_per_m2": 0.64, "C33_GPa": 405}, "ions'_part_of_e33_C_per_m2": {"linear": -2.5, "between strains of ±0.5%": -2.5}}}, "tetragonal (P4₂/nmc)": {"orientation": "It has its fourfold axis in the film's plane.", "mean_static_permittivity": {"r²SCAN+rVV10": 84.3, "PBEsol": 61.3, "LDA": 22.9}, "static_permittivity_normal_to_the_film": {"r²SCAN+rVV10": 45.9, "PBEsol": 46.4, "LDA": 34.0}, "static_permittivity's_principal_values": {"r²SCAN+rVV10": [17.5, 45.9, 189.4], "PBEsol": [18.8, 46.4, 118.7], "LDA": [16.4, 18.4, 34.0]}, "mean_optical_permittivity": {"r²SCAN+rVV10": 5.02, "r²SCAN": 4.99, "PBEsol": 5.47, "LDA": 5.31}, "gap_eV": {"r²SCAN+rVV10": 4.67, "r²SCAN": 4.61, "PBEsol": 4.01, "LDA": 4.27, "HSE06": 5.77}, "lattice_constants_A": {"r²SCAN+rVV10": [5.376, 5.084, 5.083], "r²SCAN": [5.392, 5.094, 5.094], "PBEsol": [5.362, 5.069, 5.069], "LDA": [5.318, 5.033, 5.032]}, "share_of_Hf_and_Zr_with_eight_bonds_of_those_that_vacancies_allow": {"r²SCAN+rVV10": 1.0, "r²SCAN": 1.0, "PBEsol": 1.0, "LDA": 0.0}, "no_value": {"r²SCAN": "It has a vibration that is unstable or too flat to judge, so nothing is given in which the ions move."}, "what_explains_them_in_r²SCAN+rVV10": {"angles_deg": [92.0, 90.0, 90.0], "volume_per_cation_site_A3": 34.71, "density_g_per_cm3": 5.895, "by_element": {"Zr": {"coordination": 5.9, "bond_A": 2.132, "bader_charge_e": 2.69, "mean_born_charge_e": 5.38, "shift_against_O_pm_per_MV_per_cm": 19.19}, "O": {"coordination": 3.0, "bond_A": 2.132, "bader_charge_e": -1.34, "mean_born_charge_e": -2.69}}, "mean_stress_in_the_plane_GPa": 5.5, "anions'_mean_tetragonal_shift_along_a_b_c_A": [0.33, 0.0, 0.0], "effective_polar_frequency_per_cm": 153, "ions'_part_of_the_permittivity_33": {"linear": 112.8, "between fields of ±1 MV/cm": 405.7}}}, "monoclinic (P2₁/c)": {"orientation": "It has its long axis (when stress-free) at about 45° to the film's normal, its twofold axis in the film's plane and the normal within its obtuse angle.", "mean_static_permittivity": {"r²SCAN+rVV10": 22.4, "r²SCAN": 22.8, "PBEsol": 23.0, "LDA": 21.6}, "static_permittivity_normal_to_the_film": {"r²SCAN+rVV10": 24.0, "r²SCAN": 24.1, "PBEsol": 24.2, "LDA": 22.8}, "static_permittivity's_principal_values": {"r²SCAN+rVV10": [20.4, 22.7, 24.1], "r²SCAN": [20.2, 23.6, 24.4], "PBEsol": [20.4, 23.7, 24.9], "LDA": [19.8, 21.8, 23.3]}, "mean_optical_permittivity": {"r²SCAN+rVV10": 5.11, "r²SCAN": 5.08, "PBEsol": 5.56, "LDA": 5.54}, "gap_eV": {"r²SCAN+rVV10": 4.43, "r²SCAN": 4.39, "PBEsol": 3.84, "LDA": 3.89, "HSE06": 5.51}, "lattice_constants_A": {"r²SCAN+rVV10": [5.376, 4.939, 5.049], "r²SCAN": [5.392, 4.943, 5.073], "PBEsol": [5.362, 4.922, 5.042], "LDA": [5.318, 4.897, 4.991]}, "what_explains_them_in_r²SCAN+rVV10": {"angles_deg": [94.2, 90.0, 90.0], "volume_per_cation_site_A3": 33.43, "density_g_per_cm3": 6.121, "by_element": {"Zr": {"coordination": 6.7, "bond_A": 2.14, "bader_charge_e": 2.68, "mean_born_charge_e": 5.33, "shift_against_O_pm_per_MV_per_cm": 0.7}, "O": {"coordination": 3.4, "bond_A": 2.136, "bader_charge_e": -1.34, "mean_born_charge_e": -2.66}}, "mean_stress_in_the_plane_GPa": -3.0, "effective_polar_frequency_per_cm": 331, "ions'_part_of_the_permittivity_33": {"linear": 16.9, "between fields of ±1 MV/cm": 16.9}}}}, "changes": {"from": "ZrO2, as a (011) film at 0% biaxial strain", "the polar phase's static permittivity normal to the film": {"r²SCAN+rVV10": 2.0, "r²SCAN": 2.2, "PBEsol": 2.0, "LDA": 1.7, "methods_agree_on_the_sign": "yes"}, "the polar phase's e33, in C/m²": {"r²SCAN+rVV10": -0.2, "r²SCAN": -0.31, "PBEsol": -0.18, "LDA": -0.06, "methods_agree_on_the_sign": "yes"}, "the polar phase's d33 with its plane clamped, in pm/V": {"r²SCAN+rVV10": -1.17, "r²SCAN": -1.26, "PBEsol": -1.28, "LDA": -0.98, "methods_agree_on_the_sign": "yes"}, "the tetragonal phase's static permittivity normal to the film, with its fourfold axis in the film's plane": {"r²SCAN+rVV10": -26.7, "PBEsol": -32.1, "LDA": -24.6, "methods_agree_on_the_sign": "yes"}}, "r²SCAN+rVV10_structure_of_the_polar_phase": {"cell_A": [[10.752, 0.0, 0.0], [0.0, 10.131, -0.167], [0.0, -0.193, 10.202]], "fractional_positions": {"Zr": "0.9836 0.9920 0.0007; 0.9836 0.9920 0.5007; 0.0147 0.7580 0.7494; 0.0147 0.7580 0.2494; 0.9836 0.4920 0.0007; 0.9836 0.4920 0.5007; 0.0147 0.2580 0.7494; 0.0147 0.2580 0.2494; 0.7665 0.9921 0.7507; 0.7665 0.9921 0.2507; 0.7352 0.7579 0.9994; 0.7352 0.7579 0.4994; 0.7665 0.4921 0.7507; 0.7665 0.4921 0.2507; 0.7352 0.2579 0.9994; 0.7352 0.2579 0.4994; 0.4836 0.9920 0.0007; 0.4836 0.9920 0.5007; 0.5147 0.7580 0.7494; 0.5147 0.7580 0.2494; 0.4836 0.4920 0.0007; 0.4836 0.4920 0.5007; 0.5147 0.2580 0.7494; 0.5147 0.2580 0.2494; 0.2665 0.9921 0.7507; 0.2665 0.9921 0.2507; 0.2352 0.7579 0.9994; 0.2352 0.7579 0.4994; 0.2665 0.4921 0.7507; 0.2665 0.4921 0.2507; 0.2352 0.2579 0.9994; 0.2352 0.2579 0.4994", "O": "0.8617 0.8591 0.8748; 0.8883 0.8592 0.6248; 0.8617 0.8591 0.3748; 0.8883 0.8592 0.1248; 0.9328 0.5940 0.8236; 0.8173 0.5940 0.5735; 0.9328 0.5940 0.3236; 0.8173 0.5940 0.0735; 0.8617 0.3591 0.8748; 0.8883 0.3592 0.6248; 0.8617 0.3591 0.3748; 0.8883 0.3592 0.1248; 0.9328 0.0940 0.8236; 0.8173 0.0940 0.5735; 0.9328 0.0940 0.3236; 0.8173 0.0940 0.0735; 0.6122 0.8932 0.8757; 0.6378 0.8932 0.6257; 0.6122 0.8932 0.3757; 0.6378 0.8932 0.1257; 0.6814 0.6585 0.8214; 0.5685 0.6586 0.5715; 0.6814 0.6585 0.3214; 0.5685 0.6586 0.0715; 0.6122 0.3932 0.8757; 0.6378 0.3932 0.6257; 0.6122 0.3932 0.3757; 0.6378 0.3932 0.1257; 0.6814 0.1585 0.8214; 0.5685 0.1585 0.5715; 0.6814 0.1585 0.3214; 0.5685 0.1586 0.0715; 0.3617 0.8591 0.8748; 0.3883 0.8592 0.6248; 0.3617 0.8591 0.3748; 0.3883 0.8592 0.1248; 0.4328 0.5940 0.8236; 0.3173 0.5940 0.5735; 0.4328 0.5940 0.3236; 0.3173 0.5940 0.0735; 0.3617 0.3591 0.8748; 0.3883 0.3592 0.6248; 0.3617 0.3591 0.3748; 0.3883 0.3592 0.1248; 0.4328 0.0940 0.8236; 0.3173 0.0940 0.5735; 0.4328 0.0940 0.3236; 0.3173 0.0940 0.0735; 0.1122 0.8932 0.8757; 0.1378 0.8932 0.6257; 0.1122 0.8932 0.3757; 0.1378 0.8932 0.1257; 0.1814 0.6585 0.8214; 0.0685 0.6586 0.5715; 0.1814 0.6585 0.3214; 0.0685 0.6586 0.0715; 0.1122 0.3932 0.8757; 0.1378 0.3932 0.6257; 0.1122 0.3932 0.3757; 0.1378 0.3932 0.1257; 0.1814 0.1585 0.8214; 0.0685 0.1586 0.5715; 0.1814 0.1585 0.3214; 0.0685 0.1585 0.0715"}}, "notes_on_the_results": {"doubts": ["In LDA the tetragonal cell has distorted with the cell's own period, and only 0% of the Hf and Zr that could have eight bonds keep them. That can halve its permittivity. The other methods are in a less distorted form.", "The tetragonal phase's ions don't respond linearly to fields of ±1 MV/cm in r²SCAN+rVV10, so its linear values may hold only for much smaller ones.", "The methods disagree widely on the tetragonal phase's mean static permittivity: from 22.9 to 84.3.", "The tetragonal phase's atoms moved further after its cell was relaxed, which leaves a stress of 0.8 GPa in LDA."]}, "run_times": ["one phase's search with PET-MAD, and its r²SCAN+rVV10 relaxations in our DFT code, 3 runs (96 atoms): 53 to 91 s each on 4 vCPUs (AMD EPYC).", "one phase's r²SCAN+rVV10 relaxations in our DFT code as a clamped film, with starts and steps from PET-MAD, 3 runs (96 atoms): 108 to 227 s each on 8 vCPUs (AMD EPYC, Intel Xeon).", "r²SCAN+rVV10 relaxations and responses to fields and strains, for 3 phases, in our DFT code (96 atoms): 7,074 s on 16 vCPUs (Intel Xeon).", "the phases relaxed again in r²SCAN, in our DFT code, with steps from PET-MAD (96 atoms): 210 s on 8 vCPUs (Intel Xeon).", "r²SCAN relaxations and responses to fields and strains, for 3 phases, in our DFT code (96 atoms): 2,571 s on 16 vCPUs (Intel Xeon).", "the phases relaxed again in PBEsol, in our DFT code, with steps from PET-MAD (96 atoms): 113 s on 8 vCPUs (Intel Xeon).", "PBEsol relaxations and responses to fields and strains, for 3 phases, in our DFT code (96 atoms): 1,518 s on 16 vCPUs (Intel Xeon).", "the phases relaxed again in LDA, in our DFT code, with steps from PET-MAD (96 atoms): 341 s on 8 vCPUs (Intel Xeon).", "LDA relaxations and responses to fields and strains, for 3 phases, in our DFT code (96 atoms): 1,215 s on 16 vCPUs (AMD EPYC).", "HSE06 single points in our DFT code, with a search for lower electronic states (96 atoms): 1,010 s on 16 vCPUs (Intel Xeon)."]}